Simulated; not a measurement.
{"formula": "Na3Ni2CoO6", "space_group": "C2/m", "property": "a calculation that gave no result", "of": {"calculation": "magnetocrystalline anisotropy", "settings": {"functional": "r2SCAN", "self-consistent": false}}, "method": {"name": "magnetocrystalline anisotropy, for the crystal as relaxed in r²SCAN+U (U = 2.4 eV on Ni and 2.3 eV on Co)", "program": "dft"}, "notes": ["The remaining notes are on the crystal's structure and ground state.", "In our tests on oxides, the gap in r²SCAN with a U missed measured ones by 0.5 eV on average, and was about as often too wide as too narrow.", "r²SCAN+U can choose the wrong magnetic order, or give one to a crystal that really has none."], "caution": "The crystal's structure or ground state is in some doubt; see the notes after the results.", "structure": {"cell": {"a": 5.202, "b": 8.719, "c": 5.513, "beta": 108.95}, "sites": [["Na", "2a", 0, 0, 0], ["Na", "4g", 0, 0.3312, 0], ["Ni", "4h", 0, 0.1674, 0.5], ["Co", "2d", 0, 0.5, 0.5], ["O", "4i", 0.2448, 0, 0.6921], ["O", "8j", 0.2177, 0.3425, 0.6979]], "relaxed_in": "r²SCAN+U (U = 2.4 eV on Ni and 2.3 eV on Co)", "starting_structure": "a calculated one from the Alexandria database"}, "ground_state": {"method": "r²SCAN+U", "program": "dft", "energy_above_hull_meV_per_atom": 34, "magnetic_order": "antiferromagnetic", "kind_of_order_is_decided_in_this_method": false}, "notes_on_the_results": {"notes": ["The anisotropy is not settled, since in r²SCAN the spins don't keep the calculated order.", "The remaining notes are on the crystal's structure and ground state.", "Another structure of this formula, one built by analogy with a form of Na₃Ni₂RhO₆, in space group C2/m, which starts out like the crystal and relaxes to a lower minimum that is 2% smaller in volume, lies 23 meV per atom below the crystal.", "The magnetic order is undecided, since the lowest states are too close to rank with confidence."]}, "run_times": {"this_calculation": ["r²SCAN single point with force-theorem magnetic anisotropy, 2 runs (24 atoms, 189 k-points, spin-polarised): 58 s to 1.7 min each on 16 vCPUs."]}}